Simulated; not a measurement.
{"material": "amorphous Er₀.₆Ga₀.₄O₁.₅ on GaN", "family": "amorphous insulators on GaN and silicon carbide", "design": {"channel": "GaN", "host": "Er", "guest": "Ga", "share": 0.4, "nitrogen": 0}, "what": "one periodic stack of amorphous Er₀.₆Ga₀.₄O₁.₅ and GaN(0001), with two interfaces", "formula": "Er28Ga138H18N120O78", "method": "Quenched from the melt with the learned potential PET-MAD, and partly relaxed in r²SCAN (our DFT code) with the channel's inner planes held. The barriers use this stack's line-up, HSE06 edges for the channel, and dielectric-dependent PBE0 edges for the vibrating glass. The channel is two mirrored halves, whose backs are capped with hydrogen and face each other across a gap.", "check_against_measurements": {"summary": "Barriers for holes were compared with 18 photoemission values from three groups, mostly of simple oxides on GaN. A change of insulator within one group's values was 0.63 eV off, against 1.03 eV for predicting no change, but among the metal oxides alone it was hardly better than predicting no change. Barriers for electrons failed the same check (1.6 eV off, no better than no change), and oxynitrides, the interface's own dipole and the other properties are unchecked.", "properties": {"barrier for holes": {"bar": "missed, with an error in a change of 0.63 eV, where 0.5 was allowed and predicting no change gives 1.03", "least_change_taken_as_resolved": "0.65 eV"}}, "failed": {"barrier for electrons": "an error in a change of 1.63 eV, against a bar of 0.50 and 1.60 for predicting no change"}}, "known_limit": "Against 12 measured cases on GaN and SiC, ten of this method's conduction edges were within about 0.8 eV, as often high as low. MgO's was about 3 eV too low, and that of an oxide of Al and Ti 1.5 eV too high. So a change in the barrier for electrons between insulators was no better than predicting none. Where our DFT code holds a lanthanide's 4f shell in the core, it uses pslibrary's PAW files with an added f projector. That projector was set by agreement with VASP, so a repeat in VASP isn't wholly independent.", "caveats": ["The learned potential treated Er as Y. DFT has Er with its 4f shell in the core, so the edges leave out any 4f levels.", "By our own rule, a cell is partly crystallised if its cations' strongest Bragg peak is over half a perfect crystal's. Glassy ones have 0.15 to 0.4 of it, and some lie between.", "The hybrid's gaps of these glasses can miss those of real films by about 2 eV either way. Silica's is 9.9 eV against a measured 8.9 (Afanas'ev and Stesmans, 2000), and MgO's barriers on GaN are 2.3 eV for holes and 0.1 for electrons, against a measured 1.2 and 2.8 (Supardan and colleagues, 2019)."], "quench_ps": 13.8, "partly_crystallised": false, "strongest_bragg_peak_of_the_cations": 0.169, "barriers_ev": {"electrons": 1.363, "holes": 0.909}, "r2scan_gap_at_one_k_point_ev": 2.256, "largest_force_left_ev_angstrom": 0.186, "structure_from_learned_potential": {"lattice_angstrom": [[9.567, 5.524, 0.0], [-9.567, 5.524, 0.0], [0.0, 0.0, 46.686]], "sites_fractional": [["Ga", 0.9952, 0.5031, 0.6015], ["Ga", 0.1683, 0.8298, 0.6024], ["Ga", 0.005, 0.004, 0.6042], ["Ga", 0.1688, 0.336, 0.5937], ["Ga", 0.3356, 0.669, 0.6024], ["Ga", 0.3356, 0.166, 0.601], ["Ga", 0.5006, 0.4994, 0.6026], ["Ga", 0.6699, 0.8364, 0.5982], ["Ga", 0.4991, 0.9965, 0.5999], ["Ga", 0.6659, 0.3336, 0.5998], ["Ga", 0.8321, 0.6757, 0.6011], ["Ga", 0.8415, 0.1651, 0.6002], ["N", 0.1665, 0.663, 0.5878], ["N", 0.3325, 0.9978, 0.5871], ["N", 0.1689, 0.1686, 0.5872], ["N", 0.336, 0.5033, 0.5876], ["N", 0.4992, 0.8302, 0.5861], ["N", 0.5004, 0.3328, 0.5869], ["N", 0.664, 0.6654, 0.5867], ["N", 0.8411, 0.0008, 0.5864], ["N", 0.6717, 0.1683, 0.5879], ["N", 0.8307, 0.5048, 0.5877], ["N", 0.0031, 0.8368, 0.5885], ["N", 0.0024, 0.3395, 0.5871], ["Ga", 0.1671, 0.6665, 0.5459], ["Ga", 0.3329, 0.9992, 0.5455], ["Ga", 0.1665, 0.1646, 0.5449], ["Ga", 0.336, 0.5028, 0.545], ["Ga", 0.4995, 0.8327, 0.5449], ["Ga", 0.4998, 0.3333, 0.5454], ["Ga", 0.6664, 0.6659, 0.5452], ["Ga", 0.8352, 0.0, 0.5451], ["Ga", 0.667, 0.1666, 0.5456], ["Ga", 0.8329, 0.5011, 0.5455], ["Ga", 0.0008, 0.8342, 0.5462], ["Ga", 0.9989, 0.3344, 0.5446], ["N", 0.0, 0.5, 0.5316], ["N", 0.1667, 0.8333, 0.5316], ["N", 0.0, 0.0, 0.5316], ["N", 0.1667, 0.3333, 0.5316], ["N", 0.3333, 0.6667, 0.5316], ["N", 0.3333, 0.1667, 0.5316], ["N", 0.5, 0.5, 0.5316], ["N", 0.6667, 0.8333, 0.5316], ["N", 0.5, 0.0, 0.5316], ["N", 0.6667, 0.3333, 0.5316], ["N", 0.8333, 0.6667, 0.5316], ["N", 0.8333, 0.1667, 0.5316], ["Ga", 0.0, 0.5, 0.4897], ["Ga", 0.1667, 0.8333, 0.4897], ["Ga", 0.0, 0.0, 0.4897], ["Ga", 0.1667, 0.3333, 0.4897], ["Ga", 0.3333, 0.6667, 0.4897], ["Ga", 0.3333, 0.1667, 0.4897], ["Ga", 0.5, 0.5, 0.4897], ["Ga", 0.6667, 0.8333, 0.4897], ["Ga", 0.5, 0.0, 0.4897], ["Ga", 0.6667, 0.3333, 0.4897], ["Ga", 0.8333, 0.6667, 0.4897], ["Ga", 0.8333, 0.1667, 0.4897], ["N", 0.1667, 0.6667, 0.476], ["N", 0.3333, 1.0, 0.476], ["N", 0.1667, 0.1667, 0.476], ["N", 0.3333, 0.5, 0.476], ["N", 0.5, 0.8333, 0.476], ["N", 0.5, 0.3333, 0.476], ["N", 0.6667, 0.6667, 0.476], ["N", 0.8333, 1.0, 0.476], ["N", 0.6667, 0.1667, 0.476], ["N", 0.8333, 0.5, 0.476], ["N", 0.0, 0.8333, 0.476], ["N", 1.0, 0.3333, 0.476], ["Ga", 0.1667, 0.6667, 0.4341], ["Ga", 0.3333, 1.0, 0.4341], ["Ga", 0.1667, 0.1667, 0.4341], ["Ga", 0.3333, 0.5, 0.4341], ["Ga", 0.5, 0.8333, 0.4341], ["Ga", 0.5, 0.3333, 0.4341], ["Ga", 0.6667, 0.6667, 0.4341], ["Ga", 0.8333, 1.0, 0.4341], ["Ga", 0.6667, 0.1667, 0.4341], ["Ga", 0.8333, 0.5, 0.4341], ["Ga", 0.0, 0.8333, 0.4341], ["Ga", 1.0, 0.3333, 0.4341], ["N", 0.0, 0.5, 0.4204], ["N", 0.1667, 0.8333, 0.4204], ["N", 0.0, 0.0, 0.4204], ["N", 0.1667, 0.3333, 0.4204], ["N", 0.3333, 0.6667, 0.4204], ["N", 0.3333, 0.1667, 0.4204], ["N", 0.5, 0.5, 0.4204], ["N", 0.6667, 0.8333, 0.4204], ["N", 0.5, 0.0, 0.4204], ["N", 0.6667, 0.3333, 0.4204], ["N", 0.8333, 0.6667, 0.4204], ["N", 0.8333, 0.1667, 0.4204], ["Ga", 0.0, 0.5, 0.3785], ["Ga", 0.1667, 0.8333, 0.3785], ["Ga", 0.0, 0.0, 0.3785], ["Ga", 0.1667, 0.3333, 0.3785], ["Ga", 0.3333, 0.6667, 0.3785], ["Ga", 0.3333, 0.1667, 0.3785], ["Ga", 0.5, 0.5, 0.3785], ["Ga", 0.6667, 0.8333, 0.3785], ["Ga", 0.5, 0.0, 0.3785], ["Ga", 0.6667, 0.3333, 0.3785], ["Ga", 0.8333, 0.6667, 0.3785], ["Ga", 0.8333, 0.1667, 0.3785], ["N", 0.1667, 0.6667, 0.3648], ["N", 0.3333, 1.0, 0.3648], ["N", 0.1667, 0.1667, 0.3648], ["N", 0.3333, 0.5, 0.3648], ["N", 0.5, 0.8333, 0.3648], ["N", 0.5, 0.3333, 0.3648], ["N", 0.6667, 0.6667, 0.3648], ["N", 0.8333, 1.0, 0.3648], ["N", 0.6667, 0.1667, 0.3648], ["N", 0.8333, 0.5, 0.3648], ["N", 0.0, 0.8333, 0.3648], ["N", 1.0, 0.3333, 0.3648], ["H", 0.3333, 1.0, 0.3429], ["H", 0.1667, 0.1667, 0.3429], ["H", 0.3333, 0.5, 0.3429], ["H", 0.5, 0.8333, 0.3429], ["H", 0.6667, 0.6667, 0.3429], ["H", 0.6667, 0.1667, 0.3429], ["H", 0.8333, 0.5, 0.3429], ["H", 0.0, 0.8333, 0.3429], ["H", 1.0, 0.3333, 0.3429], ["Ga", 0.9985, 0.5014, 0.9975], ["Ga", 0.1634, 0.8378, 0.0011], ["Ga", 0.9926, 0.996, 0.9996], ["Ga", 0.1693, 0.3381, 0.0001], ["Ga", 0.3367, 0.6725, 0.9988], ["Ga", 0.3363, 0.1653, 0.9975], ["Ga", 0.4972, 0.5015, 0.0029], ["Ga", 0.6664, 0.8356, 0.0031], ["Ga", 0.5003, 0.0002, 0.0013], ["Ga", 0.6647, 0.3364, 0.0009], ["Ga", 0.8304, 0.6677, 0.0011], ["Ga", 0.8342, 0.1707, 0.9979], ["N", 0.1664, 0.6683, 0.0117], ["N", 0.3333, 0.001, 0.0141], ["N", 0.1661, 0.1654, 0.0113], ["N", 0.3316, 0.5049, 0.0141], ["N", 0.4979, 0.8334, 0.015], ["N", 0.4956, 0.3321, 0.0141], ["N", 0.6652, 0.6669, 0.0152], ["N", 0.8332, 0.0063, 0.0142], ["N", 0.6684, 0.1704, 0.0132], ["N", 0.8342, 0.5023, 0.0134], ["N", 0.994, 0.8334, 0.0149], ["N", 0.0011, 0.3372, 0.0127], ["Ga", 0.1666, 0.6664, 0.0546], ["Ga", 0.3335, 0.0006, 0.0556], ["Ga", 0.1671, 0.1662, 0.0545], ["Ga", 0.3328, 0.501, 0.0559], ["Ga", 0.499, 0.8329, 0.0562], ["Ga", 0.4989, 0.3321, 0.0558], ["Ga", 0.667, 0.6667, 0.0565], ["Ga", 0.8342, 0.0019, 0.0557], ["Ga", 0.6677, 0.1672, 0.0553], ["Ga", 0.8341, 0.5004, 0.0554], ["Ga", 0.999, 0.8335, 0.0561], ["Ga", 0.9998, 0.3339, 0.0549], ["N", 0.0, 0.5, 0.0693], ["N", 0.1667, 0.8333, 0.0693], ["N", 0.0, 0.0, 0.0693], ["N", 0.1667, 0.3333, 0.0693], ["N", 0.3333, 0.6667, 0.0693], ["N", 0.3333, 0.1667, 0.0693], ["N", 0.5, 0.5, 0.0693], ["N", 0.6667, 0.8333, 0.0693], ["N", 0.5, 0.0, 0.0693], ["N", 0.6667, 0.3333, 0.0693], ["N", 0.8333, 0.6667, 0.0693], ["N", 0.8333, 0.1667, 0.0693], ["Ga", 0.0, 0.5, 0.1113], ["Ga", 0.1667, 0.8333, 0.1113], ["Ga", 0.0, 0.0, 0.1113], ["Ga", 0.1667, 0.3333, 0.1113], ["Ga", 0.3333, 0.6667, 0.1113], ["Ga", 0.3333, 0.1667, 0.1113], ["Ga", 0.5, 0.5, 0.1113], ["Ga", 0.6667, 0.8333, 0.1113], ["Ga", 0.5, 0.0, 0.1113], ["Ga", 0.6667, 0.3333, 0.1113], ["Ga", 0.8333, 0.6667, 0.1113], ["Ga", 0.8333, 0.1667, 0.1113], ["N", 0.1667, 0.6667, 0.125], ["N", 0.3333, 1.0, 0.125], ["N", 0.1667, 0.1667, 0.125], ["N", 0.3333, 0.5, 0.125], ["N", 0.5, 0.8333, 0.125], ["N", 0.5, 0.3333, 0.125], ["N", 0.6667, 0.6667, 0.125], ["N", 0.8333, 1.0, 0.125], ["N", 0.6667, 0.1667, 0.125], ["N", 0.8333, 0.5, 0.125], ["N", 0.0, 0.8333, 0.125], ["N", 1.0, 0.3333, 0.125], ["Ga", 0.1667, 0.6667, 0.1669], ["Ga", 0.3333, 1.0, 0.1669], ["Ga", 0.1667, 0.1667, 0.1669], ["Ga", 0.3333, 0.5, 0.1669], ["Ga", 0.5, 0.8333, 0.1669], ["Ga", 0.5, 0.3333, 0.1669], ["Ga", 0.6667, 0.6667, 0.1669], ["Ga", 0.8333, 1.0, 0.1669], ["Ga", 0.6667, 0.1667, 0.1669], ["Ga", 0.8333, 0.5, 0.1669], ["Ga", 0.0, 0.8333, 0.1669], ["Ga", 1.0, 0.3333, 0.1669], ["N", 0.0, 0.5, 0.1806], ["N", 0.1667, 0.8333, 0.1806], ["N", 0.0, 0.0, 0.1806], ["N", 0.1667, 0.3333, 0.1806], ["N", 0.3333, 0.6667, 0.1806], ["N", 0.3333, 0.1667, 0.1806], ["N", 0.5, 0.5, 0.1806], ["N", 0.6667, 0.8333, 0.1806], ["N", 0.5, 0.0, 0.1806], ["N", 0.6667, 0.3333, 0.1806], ["N", 0.8333, 0.6667, 0.1806], ["N", 0.8333, 0.1667, 0.1806], ["Ga", 0.0, 0.5, 0.2225], ["Ga", 0.1667, 0.8333, 0.2225], ["Ga", 0.0, 0.0, 0.2225], ["Ga", 0.1667, 0.3333, 0.2225], ["Ga", 0.3333, 0.6667, 0.2225], ["Ga", 0.3333, 0.1667, 0.2225], ["Ga", 0.5, 0.5, 0.2225], ["Ga", 0.6667, 0.8333, 0.2225], ["Ga", 0.5, 0.0, 0.2225], ["Ga", 0.6667, 0.3333, 0.2225], ["Ga", 0.8333, 0.6667, 0.2225], ["Ga", 0.8333, 0.1667, 0.2225], ["N", 0.1667, 0.6667, 0.2362], ["N", 0.3333, 1.0, 0.2362], ["N", 0.1667, 0.1667, 0.2362], ["N", 0.3333, 0.5, 0.2362], ["N", 0.5, 0.8333, 0.2362], ["N", 0.5, 0.3333, 0.2362], ["N", 0.6667, 0.6667, 0.2362], ["N", 0.8333, 1.0, 0.2362], ["N", 0.6667, 0.1667, 0.2362], ["N", 0.8333, 0.5, 0.2362], ["N", 0.0, 0.8333, 0.2362], ["N", 1.0, 0.3333, 0.2362], ["H", 0.3333, 1.0, 0.2581], ["H", 0.1667, 0.1667, 0.2581], ["H", 0.3333, 0.5, 0.2581], ["H", 0.5, 0.8333, 0.2581], ["H", 0.6667, 0.6667, 0.2581], ["H", 0.6667, 0.1667, 0.2581], ["H", 0.8333, 0.5, 0.2581], ["H", 0.0, 0.8333, 0.2581], ["H", 1.0, 0.3333, 0.2581], ["Ga", 0.9243, 0.6358, 0.7118], ["O", 0.9979, 0.527, 0.7063], ["O", 0.2543, 0.7134, 0.8619], ["O", 0.0533, 0.3628, 0.7787], ["Ga", 0.8122, 0.5179, 0.6551], ["O", 0.7387, 0.1249, 0.8695], ["O", 0.2898, 0.6684, 0.7908], ["O", 0.8603, 0.1951, 0.9582], ["O", 0.4696, 0.9579, 0.8352], ["O", 0.1563, 0.088, 0.9137], ["Ga", 0.6537, 0.0899, 0.8336], ["Er", 0.1509, 0.6321, 0.6694], ["O", 0.5749, 0.7496, 0.8033], ["O", 0.7448, 0.3124, 0.9114], ["Er", 0.7313, 0.6948, 0.8789], ["O", 0.9171, 0.0365, 0.8811], ["Er", 0.2561, 0.7543, 0.7527], ["O", 0.1682, 0.806, 0.6411], ["Er", 0.4849, 0.3245, 0.6664], ["O", 0.5113, 0.988, 0.9626], ["O", 0.6727, 0.3396, 0.6415], ["O", 0.6157, 0.8123, 0.8587], ["O", 0.5611, 0.303, 0.7573], ["Er", 0.053, 0.5147, 0.8079], ["O", 0.1516, 0.3949, 0.6852], ["Er", 0.0443, 0.1789, 0.9351], ["O", 0.6792, 0.849, 0.6372], ["O", 0.8482, 0.6842, 0.7408], ["O", 0.0805, 0.1602, 0.8176], ["O", 0.3561, 0.1451, 0.9581], ["Er", 0.9049, 0.7167, 0.7918], ["O", 0.9633, 0.5075, 0.6411], ["Er", 0.9777, 0.925, 0.7293], ["O", 0.5049, 0.9377, 0.7422], ["Ga", 0.9414, 0.208, 0.8707], ["Er", 0.3274, 0.941, 0.8729], ["O", 0.9604, 0.9828, 0.96], ["O", 0.0576, 0.8069, 0.6989], ["O", 0.4936, 0.594, 0.7458], ["Er", 0.5741, 0.1243, 0.7711], ["O", 0.8123, 0.6775, 0.6421], ["O", 0.6742, 0.5838, 0.7827], ["O", 0.9916, 0.554, 0.8928], ["Er", 0.018, 0.6922, 0.9284], ["O", 0.6454, 0.4733, 0.858], ["O", 0.5189, 0.9825, 0.638], ["Er", 0.6146, 0.4109, 0.813], ["O", 0.3369, 0.4942, 0.9049], ["O", 0.2712, 0.2611, 0.771], ["O", 0.3408, 0.1581, 0.6398], ["Er", 0.3657, 0.5406, 0.7024], ["O", 0.6822, 0.8228, 0.913], ["Er", 0.1891, 0.9801, 0.6673], ["O", 0.3701, 0.6798, 0.9577], ["O", 0.2191, 0.8685, 0.9127], ["Ga", 0.811, 0.8273, 0.9413], ["O", 0.9792, 0.3647, 0.8496], ["Ga", 0.2175, 0.9967, 0.9378], ["Ga", 0.74, 0.7746, 0.666], ["Er", 0.292, 0.4704, 0.7752], ["O", 0.7805, 0.1787, 0.7559], ["O", 0.4405, 0.1646, 0.8926], ["O", 0.7723, 0.888, 0.7564], ["O", 0.8052, 0.6622, 0.9605], ["Ga", 0.3515, 0.511, 0.9433], ["O", 0.3267, 0.0196, 0.7666], ["Er", 0.1655, 0.5081, 0.8804], ["O", 0.1729, 0.2608, 0.8722], ["O", 0.6454, 0.2301, 0.8152], ["O", 0.5924, 0.9623, 0.6861], ["O", 0.2272, 0.5337, 0.7377], ["Er", 0.7029, 0.1599, 0.6602], ["O", 0.6117, 0.509, 0.9097], ["Er", 0.3344, 0.1815, 0.7344], ["Ga", 0.6307, 0.7238, 0.769], ["Ga", 0.6453, 0.498, 0.9466], ["O", 0.1592, 0.0959, 0.7023], ["O", 0.7675, 0.0369, 0.8142], ["O", 0.3074, 0.7656, 0.7016], ["Ga", 0.5303, 0.8499, 0.9432], ["O", 0.3449, 0.6753, 0.6425], ["O", 0.5279, 0.9457, 0.9089], ["Er", 0.4338, 0.35, 0.8822], ["O", 0.8976, 0.7812, 0.9103], ["Er", 0.4065, 0.7339, 0.8306], ["O", 0.9968, 0.3096, 0.9071], ["O", 0.8461, 0.9175, 0.6915], ["Er", 0.9411, 0.1247, 0.7807], ["O", 0.4871, 0.4777, 0.6407], ["O", 0.9858, 0.5062, 0.9572], ["O", 0.8351, 0.7837, 0.8337], ["Er", 0.2183, 0.0778, 0.8018], ["O", 0.4361, 0.3825, 0.7081], ["Ga", 0.7313, 0.8627, 0.8258], ["O", 0.6679, 0.8353, 0.9642], ["O", 0.7456, 0.5144, 0.6917], ["Er", 0.0125, 0.1613, 0.6767], ["Er", 0.5482, 0.1567, 0.9311], ["O", 0.0404, 0.026, 0.6426], ["O", 0.877, 0.1744, 0.6384], ["Er", 0.8137, 0.4131, 0.8681], ["Ga", 0.5169, 0.8209, 0.6569], ["O", 0.8437, 0.2029, 0.6952], ["Ga", 0.0963, 0.0581, 0.8753], ["O", 0.4925, 0.4994, 0.9631], ["O", 0.2591, 0.4909, 0.831], ["O", 0.1811, 0.9956, 0.8507], ["Ga", 0.2223, 0.3116, 0.8344], ["O", 0.193, 0.359, 0.9603], ["O", 0.058, 0.6662, 0.7753], ["O", 0.1269, 0.8495, 0.9636], ["O", 0.6542, 0.3483, 0.9616], ["O", 0.9792, 0.1334, 0.733], ["Er", 0.6293, 0.4976, 0.7359], ["Er", 0.7355, 0.0115, 0.7236], ["Ga", 0.6707, 0.9463, 0.8877], ["O", 0.562, 0.7023, 0.6825], ["O", 0.0278, 0.947, 0.7777], ["O", 0.3885, 0.3061, 0.8311], ["Ga", 0.4414, 0.9503, 0.7057], ["Er", 0.9998, 0.3546, 0.7288], ["O", 0.4191, 0.0981, 0.6955], ["Ga", 0.8897, 0.3471, 0.9348], ["O", 0.8633, 0.5245, 0.8205]]}, "structure_after_r2scan": {"lattice_angstrom": [[9.567, 5.524, 0.0], [-9.567, 5.524, 0.0], [0.0, 0.0, 46.686]], "sites_fractional": [["Ga", 0.9975, 0.5044, 0.6022], ["Ga", 0.171, 0.8327, 0.6009], ["Ga", 0.0026, 0.0035, 0.6026], ["Ga", 0.1685, 0.3357, 0.5945], ["Ga", 0.3361, 0.6707, 0.6037], ["Ga", 0.3352, 0.1645, 0.6027], ["Ga", 0.4978, 0.4966, 0.6049], ["Ga", 0.6693, 0.8359, 0.5989], ["Ga", 0.5012, 0.9984, 0.6015], ["Ga", 0.6675, 0.3335, 0.6004], ["Ga", 0.83, 0.6731, 0.6012], ["Ga", 0.8372, 0.1651, 0.6019], ["N", 0.1679, 0.6635, 0.5878], ["N", 0.3363, 0.0009, 0.5871], ["N", 0.1702, 0.1689, 0.5874], ["N", 0.336, 0.504, 0.5886], ["N", 0.4995, 0.8316, 0.5869], ["N", 0.5002, 0.3323, 0.5881], ["N", 0.6613, 0.6634, 0.5874], ["N", 0.8386, 0.0024, 0.5866], ["N", 0.6708, 0.1685, 0.5879], ["N", 0.8321, 0.5045, 0.5879], ["N", 0.0016, 0.8353, 0.5882], ["N", 0.0009, 0.338, 0.5878], ["Ga", 0.1673, 0.6662, 0.546], ["Ga", 0.3343, 0.0004, 0.5457], ["Ga", 0.1673, 0.1651, 0.5451], ["Ga", 0.3363, 0.5032, 0.5457], ["Ga", 0.4994, 0.8331, 0.5455], ["Ga", 0.4997, 0.3333, 0.5462], ["Ga", 0.6655, 0.6654, 0.5458], ["Ga", 0.8346, 0.0006, 0.5453], ["Ga", 0.6668, 0.1665, 0.5459], ["Ga", 0.833, 0.5009, 0.5457], ["Ga", 0.0002, 0.8336, 0.546], ["Ga", 0.9984, 0.3341, 0.5452], ["N", 0.0, 0.5, 0.5316], ["N", 0.1667, 0.8333, 0.5316], ["N", 0.0, 0.0, 0.5316], ["N", 0.1667, 0.3333, 0.5316], ["N", 0.3333, 0.6667, 0.5316], ["N", 0.3333, 0.1667, 0.5316], ["N", 0.5, 0.5, 0.5316], ["N", 0.6667, 0.8333, 0.5316], ["N", 0.5, 0.0, 0.5316], ["N", 0.6667, 0.3333, 0.5316], ["N", 0.8333, 0.6667, 0.5316], ["N", 0.8333, 0.1667, 0.5316], ["Ga", 0.0, 0.5, 0.4897], ["Ga", 0.1667, 0.8333, 0.4897], ["Ga", 0.0, 0.0, 0.4897], ["Ga", 0.1667, 0.3333, 0.4897], ["Ga", 0.3333, 0.6667, 0.4897], ["Ga", 0.3333, 0.1667, 0.4897], ["Ga", 0.5, 0.5, 0.4897], ["Ga", 0.6667, 0.8333, 0.4897], ["Ga", 0.5, 0.0, 0.4897], ["Ga", 0.6667, 0.3333, 0.4897], ["Ga", 0.8333, 0.6667, 0.4897], ["Ga", 0.8333, 0.1667, 0.4897], ["N", 0.1667, 0.6667, 0.476], ["N", 0.3333, 1.0, 0.476], ["N", 0.1667, 0.1667, 0.476], ["N", 0.3333, 0.5, 0.476], ["N", 0.5, 0.8333, 0.476], ["N", 0.5, 0.3333, 0.476], ["N", 0.6667, 0.6667, 0.476], ["N", 0.8333, 1.0, 0.476], ["N", 0.6667, 0.1667, 0.476], ["N", 0.8333, 0.5, 0.476], ["N", 0.0, 0.8333, 0.476], ["N", 1.0, 0.3333, 0.476], ["Ga", 0.1667, 0.6667, 0.4341], ["Ga", 0.3333, 1.0, 0.4341], ["Ga", 0.1667, 0.1667, 0.4341], ["Ga", 0.3333, 0.5, 0.4341], ["Ga", 0.5, 0.8333, 0.4341], ["Ga", 0.5, 0.3333, 0.4341], ["Ga", 0.6667, 0.6667, 0.4341], ["Ga", 0.8333, 1.0, 0.4341], ["Ga", 0.6667, 0.1667, 0.4341], ["Ga", 0.8333, 0.5, 0.4341], ["Ga", 0.0, 0.8333, 0.4341], ["Ga", 1.0, 0.3333, 0.4341], ["N", 0.0, 0.5, 0.4204], ["N", 0.1667, 0.8333, 0.4204], ["N", 0.0, 0.0, 0.4204], ["N", 0.1667, 0.3333, 0.4204], ["N", 0.3333, 0.6667, 0.4204], ["N", 0.3333, 0.1667, 0.4204], ["N", 0.5, 0.5, 0.4204], ["N", 0.6667, 0.8333, 0.4204], ["N", 0.5, 0.0, 0.4204], ["N", 0.6667, 0.3333, 0.4204], ["N", 0.8333, 0.6667, 0.4204], ["N", 0.8333, 0.1667, 0.4204], ["Ga", 0.0, 0.5, 0.3785], ["Ga", 0.1667, 0.8333, 0.3785], ["Ga", 0.0, 0.0, 0.3785], ["Ga", 0.1667, 0.3333, 0.3785], ["Ga", 0.3333, 0.6667, 0.3785], ["Ga", 0.3333, 0.1667, 0.3785], ["Ga", 0.5, 0.5, 0.3785], ["Ga", 0.6667, 0.8333, 0.3785], ["Ga", 0.5, 0.0, 0.3785], ["Ga", 0.6667, 0.3333, 0.3785], ["Ga", 0.8333, 0.6667, 0.3785], ["Ga", 0.8333, 0.1667, 0.3785], ["N", 0.1667, 0.6667, 0.3648], ["N", 0.3333, 1.0, 0.3648], ["N", 0.1667, 0.1667, 0.3648], ["N", 0.3333, 0.5, 0.3648], ["N", 0.5, 0.8333, 0.3648], ["N", 0.5, 0.3333, 0.3648], ["N", 0.6667, 0.6667, 0.3648], ["N", 0.8333, 1.0, 0.3648], ["N", 0.6667, 0.1667, 0.3648], ["N", 0.8333, 0.5, 0.3648], ["N", 0.0, 0.8333, 0.3648], ["N", 1.0, 0.3333, 0.3648], ["H", 0.3333, 1.0, 0.3429], ["H", 0.1667, 0.1667, 0.3429], ["H", 0.3333, 0.5, 0.3429], ["H", 0.5, 0.8333, 0.3429], ["H", 0.6667, 0.6667, 0.3429], ["H", 0.6667, 0.1667, 0.3429], ["H", 0.8333, 0.5, 0.3429], ["H", 0.0, 0.8333, 0.3429], ["H", 1.0, 0.3333, 0.3429], ["Ga", 0.9983, 0.4983, 0.9972], ["Ga", 0.1626, 0.8342, 0.001], ["Ga", 0.9927, 0.9932, 0.9992], ["Ga", 0.167, 0.3318, 0.9988], ["Ga", 0.3334, 0.6684, 0.0006], ["Ga", 0.3384, 0.1622, 0.9969], ["Ga", 0.4954, 0.4985, 0.0019], ["Ga", 0.6642, 0.8313, 0.0006], ["Ga", 0.4997, 0.9982, 0.0012], ["Ga", 0.6645, 0.3344, 0.9997], ["Ga", 0.828, 0.6637, 0.001], ["Ga", 0.8342, 0.1679, 0.9965], ["N", 0.1636, 0.665, 0.0124], ["N", 0.3327, 0.9977, 0.0141], ["N", 0.1669, 0.1618, 0.011], ["N", 0.3288, 0.4989, 0.014], ["N", 0.499, 0.8317, 0.0147], ["N", 0.4963, 0.3305, 0.0137], ["N", 0.6628, 0.6646, 0.0148], ["N", 0.8308, 0.0019, 0.0131], ["N", 0.6689, 0.169, 0.0125], ["N", 0.8337, 0.4991, 0.0131], ["N", 0.9932, 0.8302, 0.0145], ["N", 0.0004, 0.3334, 0.0121], ["Ga", 0.1657, 0.6659, 0.0549], ["Ga", 0.3334, 0.0002, 0.0555], ["Ga", 0.1673, 0.1659, 0.0542], ["Ga", 0.3323, 0.4997, 0.0557], ["Ga", 0.5, 0.8331, 0.056], ["Ga", 0.4992, 0.3321, 0.0554], ["Ga", 0.6664, 0.6668, 0.0561], ["Ga", 0.8331, 0.0011, 0.055], ["Ga", 0.668, 0.1674, 0.0548], ["Ga", 0.8339, 0.4999, 0.0551], ["Ga", 0.9988, 0.8332, 0.0558], ["Ga", 0.9998, 0.3333, 0.0545], ["N", 0.0, 0.5, 0.0693], ["N", 0.1667, 0.8333, 0.0693], ["N", 0.0, 0.0, 0.0693], ["N", 0.1667, 0.3333, 0.0693], ["N", 0.3333, 0.6667, 0.0693], ["N", 0.3333, 0.1667, 0.0693], ["N", 0.5, 0.5, 0.0693], ["N", 0.6667, 0.8333, 0.0693], ["N", 0.5, 0.0, 0.0693], ["N", 0.6667, 0.3333, 0.0693], ["N", 0.8333, 0.6667, 0.0693], ["N", 0.8333, 0.1667, 0.0693], ["Ga", 0.0, 0.5, 0.1113], ["Ga", 0.1667, 0.8333, 0.1113], ["Ga", 0.0, 0.0, 0.1113], ["Ga", 0.1667, 0.3333, 0.1113], ["Ga", 0.3333, 0.6667, 0.1113], ["Ga", 0.3333, 0.1667, 0.1113], ["Ga", 0.5, 0.5, 0.1113], ["Ga", 0.6667, 0.8333, 0.1113], ["Ga", 0.5, 0.0, 0.1113], ["Ga", 0.6667, 0.3333, 0.1113], ["Ga", 0.8333, 0.6667, 0.1113], ["Ga", 0.8333, 0.1667, 0.1113], ["N", 0.1667, 0.6667, 0.125], ["N", 0.3333, 1.0, 0.125], ["N", 0.1667, 0.1667, 0.125], ["N", 0.3333, 0.5, 0.125], ["N", 0.5, 0.8333, 0.125], ["N", 0.5, 0.3333, 0.125], ["N", 0.6667, 0.6667, 0.125], ["N", 0.8333, 1.0, 0.125], ["N", 0.6667, 0.1667, 0.125], ["N", 0.8333, 0.5, 0.125], ["N", 0.0, 0.8333, 0.125], ["N", 1.0, 0.3333, 0.125], ["Ga", 0.1667, 0.6667, 0.1669], ["Ga", 0.3333, 1.0, 0.1669], ["Ga", 0.1667, 0.1667, 0.1669], ["Ga", 0.3333, 0.5, 0.1669], ["Ga", 0.5, 0.8333, 0.1669], ["Ga", 0.5, 0.3333, 0.1669], ["Ga", 0.6667, 0.6667, 0.1669], ["Ga", 0.8333, 1.0, 0.1669], ["Ga", 0.6667, 0.1667, 0.1669], ["Ga", 0.8333, 0.5, 0.1669], ["Ga", 0.0, 0.8333, 0.1669], ["Ga", 1.0, 0.3333, 0.1669], ["N", 0.0, 0.5, 0.1806], ["N", 0.1667, 0.8333, 0.1806], ["N", 0.0, 0.0, 0.1806], ["N", 0.1667, 0.3333, 0.1806], ["N", 0.3333, 0.6667, 0.1806], ["N", 0.3333, 0.1667, 0.1806], ["N", 0.5, 0.5, 0.1806], ["N", 0.6667, 0.8333, 0.1806], ["N", 0.5, 0.0, 0.1806], ["N", 0.6667, 0.3333, 0.1806], ["N", 0.8333, 0.6667, 0.1806], ["N", 0.8333, 0.1667, 0.1806], ["Ga", 0.0, 0.5, 0.2225], ["Ga", 0.1667, 0.8333, 0.2225], ["Ga", 0.0, 0.0, 0.2225], ["Ga", 0.1667, 0.3333, 0.2225], ["Ga", 0.3333, 0.6667, 0.2225], ["Ga", 0.3333, 0.1667, 0.2225], ["Ga", 0.5, 0.5, 0.2225], ["Ga", 0.6667, 0.8333, 0.2225], ["Ga", 0.5, 0.0, 0.2225], ["Ga", 0.6667, 0.3333, 0.2225], ["Ga", 0.8333, 0.6667, 0.2225], ["Ga", 0.8333, 0.1667, 0.2225], ["N", 0.1667, 0.6667, 0.2362], ["N", 0.3333, 1.0, 0.2362], ["N", 0.1667, 0.1667, 0.2362], ["N", 0.3333, 0.5, 0.2362], ["N", 0.5, 0.8333, 0.2362], ["N", 0.5, 0.3333, 0.2362], ["N", 0.6667, 0.6667, 0.2362], ["N", 0.8333, 1.0, 0.2362], ["N", 0.6667, 0.1667, 0.2362], ["N", 0.8333, 0.5, 0.2362], ["N", 0.0, 0.8333, 0.2362], ["N", 1.0, 0.3333, 0.2362], ["H", 0.3333, 1.0, 0.2581], ["H", 0.1667, 0.1667, 0.2581], ["H", 0.3333, 0.5, 0.2581], ["H", 0.5, 0.8333, 0.2581], ["H", 0.6667, 0.6667, 0.2581], ["H", 0.6667, 0.1667, 0.2581], ["H", 0.8333, 0.5, 0.2581], ["H", 0.0, 0.8333, 0.2581], ["H", 1.0, 0.3333, 0.2581], ["Ga", 0.9381, 0.6233, 0.7112], ["O", 0.0372, 0.5367, 0.7086], ["O", 0.2535, 0.708, 0.8547], ["O", 0.0796, 0.3708, 0.776], ["Ga", 0.8225, 0.5221, 0.6558], ["O", 0.7479, 0.1055, 0.8712], ["O", 0.3188, 0.6582, 0.7886], ["O", 0.8602, 0.1887, 0.9565], ["O", 0.4947, 0.9478, 0.8371], ["O", 0.1711, 0.0816, 0.9152], ["Ga", 0.6766, 0.0834, 0.8339], ["Er", 0.1633, 0.6693, 0.6698], ["O", 0.6007, 0.7563, 0.8025], ["O", 0.7592, 0.3148, 0.9096], ["Er", 0.754, 0.6903, 0.8785], ["O", 0.9767, 0.0635, 0.8798], ["Er", 0.2788, 0.744, 0.7513], ["O", 0.191, 0.8279, 0.6391], ["Er", 0.4897, 0.3089, 0.6667], ["O", 0.5153, 0.987, 0.9624], ["O", 0.6793, 0.3423, 0.6417], ["O", 0.6261, 0.7924, 0.8584], ["O", 0.5882, 0.3088, 0.7608], ["Er", 0.0871, 0.5233, 0.8075], ["O", 0.1598, 0.3512, 0.6884], ["Er", 0.0408, 0.1593, 0.9319], ["O", 0.6846, 0.8487, 0.6378], ["O", 0.8792, 0.6853, 0.7406], ["O", 0.1174, 0.1817, 0.8175], ["O", 0.3712, 0.1376, 0.9583], ["Er", 0.9331, 0.7176, 0.7925], ["O", 0.9787, 0.5213, 0.6418], ["Er", 0.9862, 0.9235, 0.7319], ["O", 0.5173, 0.9378, 0.7436], ["Ga", 0.9453, 0.2009, 0.8696], ["Er", 0.3404, 0.9283, 0.8714], ["O", 0.9601, 0.9758, 0.9598], ["O", 0.0257, 0.759, 0.6845], ["O", 0.5152, 0.5799, 0.7458], ["Er", 0.5872, 0.1224, 0.7736], ["O", 0.8045, 0.6699, 0.6419], ["O", 0.7065, 0.5878, 0.7822], ["O", 0.0154, 0.5544, 0.8917], ["Er", 0.0404, 0.6864, 0.9275], ["O", 0.6825, 0.4722, 0.8569], ["O", 0.5307, 0.9904, 0.6395], ["Er", 0.6514, 0.4127, 0.811], ["O", 0.339, 0.5467, 0.9074], ["O", 0.2789, 0.2545, 0.7677], ["O", 0.3315, 0.1466, 0.6419], ["Er", 0.3797, 0.5154, 0.6989], ["O", 0.745, 0.8497, 0.9084], ["Er", 0.1564, 0.9656, 0.6655], ["O", 0.3578, 0.6722, 0.9606], ["O", 0.2348, 0.8627, 0.9117], ["Ga", 0.8198, 0.8173, 0.9408], ["O", 0.9918, 0.3565, 0.848], ["Ga", 0.2348, 0.9896, 0.9376], ["Ga", 0.7452, 0.7747, 0.6668], ["Er", 0.3135, 0.4656, 0.7723], ["O", 0.7897, 0.1597, 0.7608], ["O", 0.4609, 0.1496, 0.8922], ["O", 0.7842, 0.8778, 0.7541], ["O", 0.7952, 0.6535, 0.9613], ["Ga", 0.3395, 0.5049, 0.9438], ["O", 0.3534, 0.0344, 0.7683], ["Er", 0.1823, 0.5125, 0.878], ["O", 0.2565, 0.2838, 0.8736], ["O", 0.6646, 0.2236, 0.8166], ["O", 0.6034, 0.9588, 0.6882], ["O", 0.2619, 0.5397, 0.7339], ["Er", 0.6966, 0.1646, 0.6657], ["O", 0.6069, 0.5059, 0.9078], ["Er", 0.3593, 0.179, 0.7351], ["Ga", 0.6497, 0.7159, 0.7689], ["Ga", 0.6394, 0.4936, 0.9451], ["O", 0.1834, 0.0518, 0.7078], ["O", 0.8032, 0.0382, 0.8174], ["O", 0.2985, 0.8086, 0.703], ["Ga", 0.5108, 0.8355, 0.9447], ["O", 0.3484, 0.6818, 0.6442], ["O", 0.5221, 0.9196, 0.909], ["Er", 0.4793, 0.338, 0.8776], ["O", 0.9047, 0.7512, 0.9115], ["Er", 0.4264, 0.7274, 0.8292], ["O", 0.0118, 0.3076, 0.9055], ["O", 0.8625, 0.9176, 0.6914], ["Er", 0.9658, 0.136, 0.7817], ["O", 0.4732, 0.4625, 0.643], ["O", 0.9924, 0.5016, 0.9568], ["O", 0.8546, 0.7748, 0.8342], ["Er", 0.2362, 0.0843, 0.8007], ["O", 0.4567, 0.3754, 0.7083], ["Ga", 0.7532, 0.8568, 0.8264], ["O", 0.6577, 0.8195, 0.961], ["O", 0.7591, 0.4972, 0.6931], ["Er", 0.9899, 0.1491, 0.6749], ["Er", 0.5667, 0.1567, 0.9311], ["O", 0.0287, 0.0255, 0.6413], ["O", 0.8646, 0.1766, 0.6405], ["Er", 0.8434, 0.4176, 0.8669], ["Ga", 0.5258, 0.8261, 0.6579], ["O", 0.8499, 0.2039, 0.6978], ["Ga", 0.1508, 0.0835, 0.8754], ["O", 0.484, 0.4905, 0.9621], ["O", 0.2784, 0.4947, 0.8324], ["O", 0.2205, 0.0103, 0.8493], ["Ga", 0.2654, 0.3252, 0.8349], ["O", 0.1855, 0.3412, 0.9586], ["O", 0.0962, 0.6813, 0.777], ["O", 0.1346, 0.8422, 0.9629], ["O", 0.6548, 0.3464, 0.9601], ["O", 0.9881, 0.1249, 0.7335], ["Er", 0.6515, 0.4919, 0.7365], ["Er", 0.7464, 0.0126, 0.7267], ["Ga", 0.6611, 0.923, 0.8875], ["O", 0.5653, 0.6999, 0.6826], ["O", 0.0392, 0.9483, 0.7795], ["O", 0.4294, 0.3203, 0.8267], ["Ga", 0.4617, 0.9693, 0.7077], ["Er", 0.0359, 0.3551, 0.7267], ["O", 0.5012, 0.1462, 0.697], ["Ga", 0.9047, 0.3453, 0.933], ["O", 0.8924, 0.5238, 0.8184]]}, "definitions": "The barrier for holes is the channel's valence edge less the insulator's, and that for electrons is the insulator's conduction edge less the channel's. By our own rule, the glass's valence edge passes over one filled level for every 20 anions, which in oxides usually puts it 0.2 to 0.7 eV under the highest, and with nitrogen can put it further. Its conduction edge passes over up to as many empty levels that are spread over fewer than ten atoms.", "run_times": ["r²SCAN and HSE06 on the channel's crystal in our DFT code (4 atoms): 11 s on 16 vCPUs (Intel Xeon).", "melt, quench and vibrations of the glass with PET-MAD, 6 runs (105 atoms): 1,356 to 2,950 s each on 4 vCPUs (AMD EPYC, Intel Xeon).", "r²SCAN relaxation of the glass in our DFT code, 6 runs (105 atoms): 217 to 968 s each on 16 vCPUs (AMD EPYC).", "levels of the glass in our DFT code, once with HSE06 and twice with dielectric-dependent PBE0, 6 runs (105 atoms): 283 to 918 s each on 16 vCPUs (AMD EPYC, Intel Xeon).", "melt and quench of the insulator on the channel with PET-MAD, 10 runs (292 atoms): 757 to 2,540 s each on 16 vCPUs (AMD EPYC, Intel Xeon).", "r²SCAN relaxation of the stack in our DFT code, 10 runs (382 atoms): 482 to 837 s each on 16 vCPUs (AMD EPYC, Intel Xeon)."]}